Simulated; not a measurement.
{"formula": "SnO", "space_group": "Pmn2_1", "property": "point defect", "of": {"defect": "O vacancy"}, "method": {"name": "DD-RSH-CAM supercell at one k-point, with the atoms held where r²SCAN+rVV10 left them after a search in PBEsol, and corrected for its size", "program": "VASP 6.6.1, with our DFT code for the band gap and the permittivities, and pydefect 0.10.1 for the correction", "known_error": "Seven anion vacancies' levels were 0.2 eV from measured ones on average."}, "notes": ["Charges from +2 to 0 were calculated, in a supercell of 48 atoms whose images lie 9.9 Å apart. There, at one mean-value k-point, away from Γ, VASP relaxed seven defect structures with PBEsol, and then, with r²SCAN+rVV10, the best at each charge that the defect held. A relaxation stops, often at its first step in the second functional, once it is predicted to gain under 4 meV more in the first or 8 meV in the second, and that gain is counted. One that runs out of steps may have up to 50 meV left. The size correction (after Kumagai and Oba) uses a static permittivity of 9.5 to 13.9 by axis.", "In our tests on nine oxides of Zn, Cd or main-group metals, DD-RSH-CAM's gap was always wider than the measured one, by 0.7 eV on average. So this gap may be too wide, and levels may lie nearer one edge or both than is given.", "The remaining notes are on the crystal's structure and ground state.", "A real form can lie above another if it is made at high pressure or temperature. DFT can also misrank two forms, as r²SCAN puts rutile above anatase, and hcp Co above bcc.", "The gap in r²SCAN+rVV10 is typically 20 to 30% too narrow, by our tests."], "caution": "Some of these results are doubtful; see the notes after them.", "structure": {"cell": {"a": 3.303, "b": 5.757, "c": 4.001}, "sites": [["Sn", "2a", 0, 0.2295, 0], ["O", "2a", 0, 0.8936, 0.2156]], "relaxed_in": "r²SCAN+rVV10", "starting_structure": "a calculated one from the Materials Project"}, "values": {"host_band_gap_eV": 2.41, "stable_charges": [2, 1, 0], "further_charges_may_be_stable": true, "transition_levels": [{"charges": "+2/+1", "above_valence_band_eV": 0.75, "below_conduction_band_eV": 1.66}, {"charges": "+1/0", "above_valence_band_eV": 0.99, "below_conduction_band_eV": 1.42}]}, "ground_state": {"method": "r²SCAN+rVV10", "program": "our DFT code", "energy_above_hull_meV_per_atom": 130, "magnetic_order": "none"}, "notes_on_the_results": {"notes": ["VASP then ran DD-RSH-CAM on three of the defect's structures and on the perfect cell, with the atoms held. Those are the states that were stable in r²SCAN or might become so, and the hybrid hasn't tested any other charge. The valence-band top is the perfect cell's highest level, moved by r²SCAN's step from its k-point to the true top, and the gap of 2.4 eV is DD-RSH-CAM's by our DFT code. These values leave out spin–orbit coupling, which narrows the ground state's gap by 0.08 eV. DD-RSH-CAM's share of exact exchange falls from 100% at short range to 16% at long range, which is the inverse of the crystal's electronic permittivity, and is half way between at 0.4 Å.", "As the Fermi level rises through the gap, the defect's charge goes from +2 to +1, then 0. (+2/+1) lies 0.75 eV above the valence-band top and 1.66 eV below the conduction-band bottom. (+1/0) lies 0.99 eV above the valence-band top and 1.42 eV below the conduction-band bottom. No negative state was found to be stable in the gap.", "Counting from the valence-band top, the study from r²SCAN+rVV10's energies, in HSE06's gap of 2.1 eV, has (+2/+1) at 0.55 eV; (+1/0) at 0.73 eV. That puts (+2/+1) 1.53 eV and (+1/0) 1.35 eV below HSE06's conduction-band bottom.", "At a charge of +2, its 3 nearest Sn (at first 2.12 Å away) move about 0.4 Å outwards. At a charge of +1, with one unpaired electron and 60% of the atoms' spin on two Sn, its 3 nearest Sn (at first 2.12 Å away) move by up to 0.6 Å outwards. At a charge of 0, its 3 nearest Sn (at first 2.12 Å away) move about 0.15 Å inwards.", "No run was made at a negative charge, since the search stops where PBEsol shows no level of the defect's own for more electrons, so such a state isn't ruled out.", "The remaining notes are on the crystal's structure and ground state.", "Another structure of this formula, a measured one (COD 1100021) in space group P4/nmm, lies 91 meV per atom below the crystal."]}, "run_times": {"this_property": ["Our DFT code, r²SCAN DFPT permittivity and Born charges with their ground state (4 atoms, 180 k-points, further k-points of its own for the field's response): 14 s on 4 vCPUs (AMD EPYC).", "Our DFT code, RPA@r²SCAN dielectric matrix at one q-point with its ground state (4 atoms, 8 k-points, 683 empty bands, 150 eV screening cutoff): 20 s on 4 vCPUs (Intel Xeon).", "Our DFT code, DD-RSH-CAM single point (4 atoms, 120 k-points): 15 s on 16 vCPUs (AMD EPYC).", "Our DFT code, DD-RSH-CAM's screened stand-in single point with band energies (4 atoms, 120 k-points, bands at 5 k-points): 33 s on 16 vCPUs (AMD EPYC).", "Our DFT code, r²SCAN single point, 2 runs (4 atoms): 3 s (120 k-points) and 7 s (490 k-points) on 4 vCPUs (Intel Xeon 6975P-C).", "Our DFT code, r²SCAN single point with band energies, 3 runs (4 atoms, 120 k-points): from 3 s (bands at 20 k-points) to 8 s (bands at 151 k-points) on 4 vCPUs, summing to 15 s.", "Our DFT code, HSE06 single point with band energies (4 atoms, 120 k-points, bands at 5 k-points): 32 s on 16 vCPUs (AMD EPYC).", "Our DFT code, r²SCAN single point with band energies (4 atoms, 315 k-points, bands at 4 k-points): 5 s on 4 vCPUs (AMD EPYC).", "Our DFT code, r²SCAN DFPT Γ-point phonons, permittivity and Born charges with their ground state (4 atoms, 180 k-points, further k-points of its own for the field's response): 30 s on 4 vCPUs (Intel Xeon 6975P-C).", "pydefect, finite-size charge corrections, 8 runs: 2 to 3 s each on 4 vCPUs, summing to 19 s.", "Its runs, timed or not, include those on the perfect crystal, and the semilocal search for the defect's structures."]}}